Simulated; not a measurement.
{"formula": "SrCaB5O9Cl·H2O", "space_group": "P1", "property": "Seebeck coefficient against doping and temperature", "of": {"carriers": "holes"}, "method": {"name": "Boltzmann equation at a constant relaxation time, on HSE06's bands with spin–orbit coupling, as our own script fitted them to its levels and r²SCAN's", "program": "The DFT code and BoltzTraP2 26.3.1", "known_error": "In our only tests with gaps over 1 eV in r²SCAN, on three oxides and TiCoSb, whose gaps reach 2.2 eV, it fell short of all 14 measured coefficients, typically by a third."}, "notes": ["BoltzTraP2 interpolated the bands from 268 k-points that symmetry leaves distinct, and misses further points near the edges by about 1 meV.", "Each mass is that of one parabolic band with as many holes and the same conductivity or Seebeck coefficient.", "While one sign of carrier conducts, the coefficient depends on how the relaxation time changes with energy, and not on its length. The second set of values has scattering in proportion to the density of states, which in doped crystals missed measurements by more, nearly always falling short, and sometimes had the wrong sign.", "The highest power factor is sought among the dopings of 10¹⁷ to 10²¹ per cm³ that give the coefficient the carriers' own sign, and leave the Fermi level within 0.5 eV of the gap.", "Doping only moves the Fermi level in the static crystal's bands, which is crude at 10²¹ per cm³. Phonon drag and polarons are left out, and whether the crystal can be so doped or so heated isn't calculated.", "The remaining notes are on the crystal's structure and ground state.", "The gap in r²SCAN is typically 20 to 30% too narrow, by our tests."], "caution": "Some of these results are doubtful; see the notes after them.", "values": {"net_doping_per_cm3": [1e+18, 1e+19, 1e+20, 1e+21], "seebeck_coefficient_microvolt_per_K": {"300 K": [702, 504, 307, 120], "600 K": [759, 561, 362, 163], "900 K": [789, 590, 392, 192]}, "seebeck_coefficient_with_scattering_by_density_of_states_microvolt_per_K": {"300 K": [652, 454, 259, 81], "600 K": [725, 526, 328, 132], "900 K": [762, 564, 366, 167]}, "seebeck_coefficient_by_axis_microvolt_per_K": {"best conducting": {"300 K": [702, 504, 307, 120], "600 K": [757, 558, 360, 160], "900 K": [781, 582, 384, 182]}, "second": {"300 K": [709, 511, 314, 123], "600 K": [764, 566, 367, 168], "900 K": [802, 604, 405, 208]}, "third": {"300 K": [677, 479, 282, 104], "600 K": [778, 580, 383, 200], "900 K": [851, 653, 456, 267]}}, "conductivity_over_relaxation_time_1e18_per_ohm_m_s": {"300 K": [0.007, 0.07, 0.69, 5.9], "600 K": [0.0046, 0.046, 0.46, 4.0], "900 K": [0.0032, 0.032, 0.32, 2.8]}, "conductivity_over_relaxation_time_by_axis_1e18_per_ohm_m_s": {"best conducting": {"300 K": [0.016, 0.16, 1.6, 14], "600 K": [0.011, 0.11, 1.0, 9.1], "900 K": [0.0071, 0.071, 0.71, 6.2]}, "second": {"300 K": [0.004, 0.04, 0.39, 3.5], "600 K": [0.0027, 0.027, 0.27, 2.4], "900 K": [0.002, 0.02, 0.19, 1.8]}, "third": {"300 K": [0.00093, 0.0093, 0.09, 0.63], "600 K": [0.00058, 0.0058, 0.057, 0.5], "900 K": [0.00049, 0.0049, 0.048, 0.46]}}, "fermi_level_below_the_valence_band_top_eV": {"300 K": [-0.15, -0.09, -0.03, 0.05], "600 K": [-0.36, -0.24, -0.12, 0.01], "900 K": [-0.59, -0.42, -0.24, -0.05]}, "conductivity_mass_in_electron_masses": {"300 K": [4.0, 4.0, 4.1, 4.8], "600 K": [6.1, 6.1, 6.1, 7.0], "900 K": [8.8, 8.8, 8.9, 10]}, "seebeck_mass_in_electron_masses": {"300 K": [5.0, 5.0, 5.0, 4.5], "600 K": [3.9, 3.9, 3.9, 3.5], "900 K": [3.3, 3.3, 3.3, 3.0]}, "highest_power_factor_over_relaxation_time_1e10_W_per_m_K2_s": {"300 K": 9.8, "600 K": 11, "900 K": 10}, "doping_at_that_power_factor_per_cm3": {"300 K": 5e+20, "600 K": 7e+20, "900 K": 9e+20}, "seebeck_coefficient_at_that_power_factor_microvolt_per_K": {"300 K": 174, "600 K": 193, "900 K": 199}, "gap_of_these_bands_eV": 7.15}, "structure": {"cell": {"a": 6.384, "b": 6.464, "c": 6.621, "alpha": 75.85, "beta": 60.99, "gamma": 60.75}, "sites": [["Sr", "1a", 0.0281, -0.0275, -0.0132], ["Ca", "1a", 0.8871, 0.4576, 0.4484], ["H", "1a", -0.1093, 0.5753, 0.9981], ["H", "1a", 0.1861, 0.4042, 0.9389], ["B", "1a", 0.3522, 0.9789, 0.3301], ["B", "1a", 0.3779, 0.5693, 0.439], ["B", "1a", 0.4911, 0.1296, 0.5397], ["B", "1a", 0.5918, 0.0258, 0.8785], ["B", "1a", 0.9554, 0.8992, 0.4814], ["O", "1a", 0.0365, 0.5427, 0.0333], ["O", "1a", 0.1063, 0.0323, 0.3193], ["O", "1a", 0.1312, 0.6404, 0.4551], ["O", "1a", 0.2855, 0.1394, 0.497], ["O", "1a", 0.3972, 0.109, 0.8036], ["O", "1a", 0.4733, 0.7298, 0.4053], ["O", "1a", 0.5402, 0.3427, 0.4697], ["O", "1a", 0.5494, 0.0113, 0.1018], ["O", "1a", 0.7475, 0.9305, 0.4293], ["O", "1a", 0.8524, 0.9661, 0.7203], ["Cl", "1a", 0.6253, 0.5113, 0.9138]], "relaxed_in": "r²SCAN", "starting_structure": "a calculated one from the Materials Project"}, "ground_state": {"method": "r²SCAN", "program": "dft", "energy_above_hull_meV_per_atom": 0, "magnetic_order": "none"}, "notes_on_the_results": {"notes": ["The bands are r²SCAN's, corrected by a fit to HSE06's own levels at 56 k-points. Near the edges the fit misses a point that is left out of it by about 9 meV, on average.", "The bands have a gap of 7.15 eV, against a gap of 6.08 eV in r²SCAN with spin–orbit coupling.", "Within 0.3 eV of their top, the valence bands have maxima at the zone-boundary point k = (0.5, 0.5, 0.5) (one valley) and at Γ (one valley, 0.22 eV lower). Here k is in the reciprocal axes of the conventional cell. Valleys with a barrier of under 15 meV between them count as one.", "The values without an axis are for grains of all orientations side by side. In so low a symmetry the axes are the conductivity's principal ones, which are found anew at each doping and temperature. It can conduct under 5% as well along the third as it does at best, so the coefficient there is of little use.", "The remaining notes are on the crystal's structure and ground state.", "The crystal's relaxation moved far from the starting structure."]}, "run_times": {"this_property": ["r²SCAN+SOC single point with band energies, 7 runs (20 atoms, 4×4×4 k-mesh): from 31 s (bands at 4 k-points) to 1.7 min (bands at 112 k-points) on 16 vCPUs (Intel Xeon), summing to 7.4 min.", "Gaussian-process model of a hybrid's correction to the bands, 4 runs: 2 s each on 4 vCPUs (AMD EPYC), summing to 8 s.", "HSE06+SOC single point with band energies, 3 runs (20 atoms, 3×3×3 k-mesh, light settings): from 3.4 min to 5.0 min (both of those: bands at 12 k-points) on 16 vCPUs (Intel Xeon), summing to 12 min.", "BoltzTraP2, band interpolation and Boltzmann transport (20 atoms, 22 bands, 268 irreducible k-points): 12 s on 4 vCPUs (AMD EPYC).", "BoltzTraP2, band interpolation and search for valleys (20 atoms, 22 bands, 268 irreducible k-points): 5 s on 4 vCPUs (AMD EPYC).", "Together these used 5.3 vCPU-hours."]}}